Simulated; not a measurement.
{"formula": "Ni8Ge2Si", "space_group": "Immm", "property": "optical response and colour of a metal", "method": {"name": "r²SCAN", "program": "dft", "known_error": "In our tests on 21 metals, its reflectance near 633 nm missed the measured one by 4 percentage points in the median, but by 19 to 28 in copper, TiN and AuAl₂, and in an earlier test by 38 in VN."}, "notes": ["The spectrum is that of independent particles, without local fields or spin–orbit coupling. The free electrons' damping isn't calculated, but taken as 0.1 eV. The transitions between bands are smeared by 0.1 eV, and their lifetimes, which would smooth peaks and dips, are left out.", "A reflectance is a flat surface's at normal incidence, and the colour is that of its mirror reflection in daylight. They and ε are means over polarisations. The film is free-standing and has that mean ε, and the sunlight is AM1.5G. The sphere is far smaller than the wavelength, and a value for a range is a mean over photon energy.", "The lowest plasmon is taken as the first energy at which ε₁ rises through zero with an ε₂ under 2, or under 5 if that zero is sharp. The strongest peak of energy loss can lie far higher. Over 8 eV ε₁ often grazes zero, so the plasmon can be many eV wide, and another zero could have counted. Its energy hasn't been tested against measurement."], "structure": {"cell": {"a": 3.633, "b": 6.412, "c": 10.706}, "sites": [["Ni", "4g", 0, 0.2838, 0], ["Ni", "4i", 0, 0, 0.1505], ["Ni", "8l", 0, 0.2376, 0.3386], ["Ge", "4j", 0.5, 0, 0.3223], ["Si", "2b", 0, 0.5, 0.5]], "relaxed_in": "r²SCAN", "starting_structure": "a calculated one from the Alexandria database"}, "values": {"unscreened_plasma_energy_of_free_electrons_eV": 3.77, "least_unscreened_plasma_energy_over_polarisations_eV": 3.0, "polarisation_of_plasmon_and_onset": "along b", "lowest_plasmon_eV": 18.69, "interband_onset_eV": null, "reflectance_percent": {"450 nm": 48, "550 nm": 59, "633 nm": 65, "650 nm": 66}, "permittivity_at_633_nm": {"ε1": -10, "ε2": 17}, "interband_ε2": {"0.5 eV": 73, "0.75 eV": 68, "1 eV": 47, "1.25 eV": 38, "1.5 eV": 31, "2 eV": 16, "3 eV": 9.0, "5 eV": 8.2}, "plasmonic_quality_−ε1/ε2_at_633_nm": 0.61, "colour_CIELAB": {"L*": 81, "a*": 2, "b*": 11, "C*": 11}, "sunlight_absorbed_by_an_opaque_piece_percent": 37, "daylight_through_a_10_nm_film_percent": 31, "width_of_hyperbolic_range_eV": 0.0, "absorption_of_a_small_sphere_in_water_um2_per_um3": {"400 to 700 nm": 22, "700 to 1350 nm": 4.0}, "mean_interband_ε2_from_800_to_2500_nm": 49}, "ground_state": {"method": "r²SCAN", "program": "dft", "energy_above_hull_meV_per_atom": 48, "magnetic_order": "none"}, "notes_on_the_results": {"notes": ["The free electrons' plasma energy is 3.77 eV (3.0 along a, 4.4 along b and 3.8 along c). The plasmon is given for light polarised along b, where the crystal conducts best. That polarisation's ε₁ first rises through zero at 3.30 eV, but with an ε₂ of 8.5 that is too damped to count as a plasmon. The lowest zero that is sharp, or has little loss, is the plasmon at 18.69 eV.", "For light polarised along b, the ε₂ of the transitions between bands is already over 1 at 0.3 eV, the lowest energy that is looked at, so no onset is given. A clear window, in which it stays under 1 just above the plasmon, is looked for only where the plasmon lies under 5 eV.", "At 633 nm, depending on the polarisation, it reflects 63% along a, 66% along b and 68% along c, a contrast of 5 points.", "The absorption of a small sphere of it in water has no strong, clear peak between 0.5 and 5 eV, but rises to 47 μm² per μm³ by 5 eV. The sphere's plasmon needs ε₁ near −3.5 and a small ε₂.", "From 5.80 eV to 6.70 eV, ε₁ is negative for one polarisation and positive for another, and that is the widest of several such stretches. But to count as hyperbolic it has to be larger in size than ε₂ in both, and no such range is 0.05 eV wide. Within that stretch it comes nearest at 6.17 eV, where ε is 0.71 + 6.8i along a, −0.91 + 7.5i along b and 0.89 + 7.5i along c."]}, "run_times": {"this_property": ["r²SCAN single point with independent-particle optics (11 atoms, 480 k-points, 240-point k-mesh for the optics, 171 bands, k·p interpolation between the k-points): 2.7 min on 4 vCPUs (AMD EPYC)."]}}